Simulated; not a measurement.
{"formula": "Ag2CrO4", "space_group": "Fd-3m", "property": "Seebeck coefficient against doping and temperature", "of": {"carriers": "electrons"}, "method": {"name": "Boltzmann equation at a constant relaxation time, on r²SCAN's bands with spin–orbit coupling", "program": "The DFT code and BoltzTraP2 26.3.1", "known_error": "In our only tests with gaps over 1 eV in r²SCAN, on three oxides and TiCoSb, whose gaps reach 2.2 eV, it fell short of all 14 measured coefficients, typically by a third."}, "notes": ["BoltzTraP2 interpolated the bands from 48 k-points that symmetry leaves distinct, and misses further points near the edges by about 3 meV.", "Each mass is that of one parabolic band with as many electrons and the same conductivity or Seebeck coefficient. Those are of the electrons alone, and count the undoped crystal's own among them.", "While one sign of carrier conducts, the coefficient depends on how the relaxation time changes with energy, and not on its length. The second set of values has scattering in proportion to the density of states, which in doped crystals missed measurements by more, nearly always falling short, and sometimes had the wrong sign.", "Doping only moves the Fermi level in the static crystal's bands, which is crude at 10²¹ per cm³. Phonon drag and polarons are left out, and whether the crystal can be so doped or so heated isn't calculated.", "The remaining notes are on the crystal's structure and ground state.", "The gap in r²SCAN is typically 20 to 30% too narrow, by our tests."], "caution": "Some of these results are doubtful; see the notes after them.", "values": {"net_doping_per_cm3": [1e+18, 1e+19, 1e+20, 1e+21], "seebeck_coefficient_microvolt_per_K": {"300 K": [-737, -539, -345, -171], "600 K": [-822, -624, -426, -230], "900 K": [-808, -652, -454, -255]}, "seebeck_coefficient_with_scattering_by_density_of_states_microvolt_per_K": {"300 K": [-624, -427, -237, -100], "600 K": [-756, -558, -361, -180], "900 K": [-708, -614, -418, -226]}, "conductivity_over_relaxation_time_1e18_per_ohm_m_s": {"300 K": [0.013, 0.13, 1.3, 12], "600 K": [0.01, 0.1, 1.0, 9.6], "900 K": [0.0085, 0.082, 0.82, 7.8]}, "undoped_seebeck_coefficient_microvolt_per_K": {"900 K": 19}, "undoped_seebeck_coefficient_with_scattering_by_density_of_states_microvolt_per_K": {"900 K": 413}, "undoped_conductivity_over_relaxation_time_1e18_per_ohm_m_s": {"900 K": 0.0024}, "undoped_carriers_of_each_sign_per_cm3": {"900 K": 1.4e+17}, "fermi_level_above_the_conduction_band_bottom_eV": {"300 K": [-0.15, -0.09, -0.03, 0.05], "600 K": [-0.37, -0.25, -0.13, 0.0], "900 K": [-0.6, -0.43, -0.25, -0.06]}, "conductivity_mass_in_electron_masses": {"300 K": [2.2, 2.2, 2.2, 2.4], "600 K": [2.8, 2.8, 2.8, 2.9], "900 K": [3.4, 3.4, 3.5, 3.6]}, "seebeck_mass_in_electron_masses": {"300 K": [6.6, 6.6, 6.8, 7.4], "600 K": [6.4, 6.4, 6.4, 6.2], "900 K": [5.3, 5.3, 5.3, 5.1]}, "highest_power_factor_over_relaxation_time_1e10_W_per_m_K2_s": {"300 K": 34, "600 K": 51, "900 K": 51}, "doping_at_that_power_factor_per_cm3": {"300 K": 1e+21, "600 K": 1e+21, "900 K": 1e+21}, "seebeck_coefficient_at_that_power_factor_microvolt_per_K": {"300 K": -171, "600 K": -230, "900 K": -255}, "gap_of_these_bands_eV": 1.43}, "structure": {"origin_choice": 2, "cell": {"a": 8.991}, "sites": [["Ag", "16c", 0, 0, 0], ["Cr", "8b", 0.375, 0.375, 0.375], ["O", "32e", 0.2686, 0.2686, 0.2686]], "relaxed_in": "r²SCAN", "starting_structure": "a guess, made by putting other elements into another crystal's structure, and relaxing or resizing it with learned potentials"}, "ground_state": {"method": "r²SCAN", "program": "dft", "energy_above_hull_meV_per_atom": 0, "magnetic_order": "none"}, "notes_on_the_results": {"notes": ["The undoped crystal's own electrons and holes change the coefficient by 10 μV/K or more up to 10¹⁸ per cm³ at 900 K, and the second set's often at heavier doping and lower temperature too. Those values hang on the gap, and on giving electrons and holes the same relaxation time. r²SCAN usually makes a gap too narrow. HSE06 gives these bands a gap of 2.42 eV.", "The bands have a gap of 1.43 eV, against a gap of 1.49 eV without spin–orbit coupling.", "Within 0.3 eV of their bottom, the conduction bands have minima at Γ (one valley, shared by 2 bands) and at X (3 valleys, 0.06 eV higher). Valleys with a barrier of under 15 meV between them count as one.", "The undoped values hang on the gap, and the coefficient above all on the assumption that electrons and holes have the same relaxation time. At 300 and 600 K the gap is too wide for the sums to give them.", "The highest power factor is sought among the dopings of 10¹⁷ to 10²¹ per cm³ that give the coefficient the carriers' own sign, and leave the Fermi level within 0.5 eV of the gap. At 300, 600 and 900 K it is still rising at one of those limits."]}, "run_times": {"this_property": ["r²SCAN+SOC single point with band energies, 2 runs (14 atoms, 4×4×4 k-mesh): 7 s (bands at 16 k-points) and 12 s (bands at 60 k-points) on 16 vCPUs (AMD EPYC).", "BoltzTraP2, band interpolation and Boltzmann transport (14 atoms, 13 bands, 48 irreducible k-points): 7 s on 4 vCPUs (Intel Xeon).", "BoltzTraP2, band interpolation and search for valleys (14 atoms, 13 bands, 48 irreducible k-points): 2 s on 4 vCPUs (Intel Xeon).", "Together these used 5.7 vCPU-minutes."]}}